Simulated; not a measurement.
{"material": "amorphous SiO₂/largely crystalline HfO₂ with an oxide layer of 75% Yb and 25% Ti", "family": "dipole layers between amorphous silica and largely crystalline hafnia", "design": {"dopant": "Ti", "codopant": "Yb", "share": 75}, "added_cations_1e14_per_cm2": {"Ti": 1.81, "Yb": 5.44}, "method": "Learned potentials made this structure. NEP89 quenched the two films, and PET-MAD relaxed them, and then, with every mass set to 25 u, melted the middle of the stack at 5000 K, held it at 3200 K for 4.5 ps, cooled it to 1400 K in 9 ps and then to 100 K, and relaxed it. r²SCAN in VASP at 420 eV (PAW, Γ point, dipole correction) then relaxed it for up to 12 steps, towards 0.12 eV/Å. Atoms tagged 0 stayed where the potentials put them, and those tagged 2 moved as one body. A threshold shift is the vacuum step of a blank, which is the same stack with a layer of HfO₂, less this stack's. The learned potential is poor for open 4f shells, so it melted Lu in place of Yb, and only the DFT relaxation tells the two apart. There Yb is trivalent, with its 4f electrons held in the core, so their levels are left out of the gap. Our DFT code has no PAW file of Eu, Gd or Yb with 4f in the core, so VASP calculated these cells. The undoped ones are our DFT code's.", "check_against_measurements": "This method missed its check: for six elements, differences between mean shifts were 0.32 V off, where 0.25 was allowed and predicting no change gives 0.44. That supports a large change's direction, and not its size. The other quantities are unchecked. Measured with Ti alone, in other stacks: about +0.25 V for 1 nm of its oxide (Maeng et al., Applied Physics Letters 96, 082905, 2010). No measured shift was compared for Yb.", "limits": "There is no silicon channel, gate metal or fixed charge, and the layer was put at the interface by hand. The potentials have no explicit long-range electrostatics. PET-MAD's energies favour large dipoles more than r²SCAN's do, so it probably exaggerates differences between layers. The slab's free faces can set its gap. The melt's height is fixed by an assumed volume for each oxide, which the added thickness mostly repeats.", "note": "This is one small glass. Its step scatters from glass to glass by 0.6 to 1.2 V, depending on the layer, so only the mean of many is a prediction. A state's shares are of its weight inside VASP's PAW spheres, and another division would give other shares.", "zero_of_the_shifts": "The blank only adds HfO₂ to HfO₂, which should shift nothing, yet its vacuum step lies 0.26 ± 0.05 V from that of the stack with no layer, for an unknown cause. So the zero of these shifts is unsure by about that much, and those from the blank were mostly more negative than the measured ones. This layer's mean shift is negative from the blank and positive from the stack with no layer, so the calculation doesn't show which way it moves a threshold.", "threshold_shift_of_all_cells_V": {"mean": -0.137, "standard_error": 0.068, "cells": 126, "mean_from_the_stack_with_no_layer": 0.123}, "r2SCAN": {"vacuum_step_hafnia_less_silica_eV": -1.741, "slab_gap_eV": 3.194, "highest_filled_state_shares": {"Si": 0.0, "O": 0.95, "Hf": 0.0, "Ti": 0.0, "Yb": 0.04}, "lowest_empty_state_shares": {"Si": 0.0, "O": 0.1, "Hf": 0.04, "Ti": 0.84, "Yb": 0.02}, "threshold_shift_V": -0.172, "largest_force_left_eV_per_angstrom": 0.109, "dopants": {"Ti": {"effective_coordination_number": 4.24, "oxygen_bond_angstrom": 1.884, "share_of_its_oxygens_on_Si": 0.3, "share_of_its_oxygens_on_Hf": 0.6}, "Yb": {"effective_coordination_number": 5.32, "oxygen_bond_angstrom": 2.175, "share_of_its_oxygens_on_Si": 0.54, "share_of_its_oxygens_on_Hf": 0.54}}, "Si_O_Si_bridges": 38, "oxygens_on_one_Si": 20, "O_O_bonds": 0}, "structure_from_the_learned_potentials": {"cell_angstrom": [10.5, 10.5, 29.0], "elements": "Si Si O O O O Si Si O Si Si Si O O Si O O O O O Si Si Si O Si Si O O Si Si O Si O O O O O Si Si O O O O O O O O O O O Si O Si O O O Si O O O Si O O O O O O O O Si Si O O O O O O O O Hf Hf O Hf Hf O O Hf O O Hf Hf O O O Hf O O O O O O O Hf O O Hf Hf Hf Hf O O Hf Hf O O O Hf Hf O O O O O O Hf O O Hf Hf O O O O Hf O O Hf O O O Hf O Hf O O O Ti Yb O O O Yb O Yb O Ti O O Yb O Yb O O O Yb", "tags": "010100010111011111010101011000001110111100011011101101011010000110011010122222112222222112211212121211111112222112212221112122121212211111221111111111111111111111111", "positions_angstrom": [[0.085, 1.847, 6.257], [1.041, 8.099, 9.308], [5.733, 1.923, 8.919], [8.384, 10.349, 12.809], [9.48, 2.924, 5.625], [9.494, 8.159, 6.196], [8.336, 3.964, 6.252], [9.728, 6.977, 13.92], [6.788, 7.422, 5.967], [3.55, 2.902, 11.465], [6.855, 1.209, 9.857], [4.359, 0.18, 12.78], [6.843, 3.628, 5.678], [4.358, 9.442, 11.638], [5.529, 9.038, 10.555], [4.634, 3.979, 12.008], [8.287, 6.349, 10.83], [9.631, 7.012, 15.53], [8.656, 5.58, 6.148], [5.995, 6.24, 12.209], [0.212, 9.227, 6.548], [7.265, 0.944, 12.936], [4.4, 2.756, 8.524], [7.682, 1.863, 14.211], [8.275, 7.118, 6.628], [8.95, 7.377, 9.62], [1.373, 8.675, 10.782], [4.267, 8.167, 5.185], [3.259, 9.254, 5.935], [3.869, 7.798, 8.304], [1.657, 8.867, 5.824], [5.261, 3.991, 5.939], [4.112, 1.444, 11.81], [10.46, 6.845, 9.352], [0.998, 2.113, 14.67], [4.216, 2.88, 5.314], [6.264, 10.202, 9.741], [3.717, 5.766, 14.577], [7.321, 7.12, 12.004], [3.55, 3.155, 9.852], [1.594, 2.156, 5.707], [10.28, 0.24, 6.06], [2.362, 7.375, 8.732], [4.835, 7.968, 9.582], [0.329, 8.063, 13.36], [8.092, 7.309, 8.249], [8.338, 1.497, 9.248], [9.966, 5.51, 13.208], [6.955, 1.614, 11.442], [3.715, 9.208, 7.506], [5.844, 4.726, 12.729], [6.584, 6.629, 15.976], [5.203, 6.975, 5.864], [6.722, 8.46, 11.435], [8.313, 3.641, 7.833], [2.566, 4.716, 14.255], [6.68, 7.997, 16.758], [0.012, 2.103, 7.858], [9.06, 8.815, 10.248], [4.516, 6.73, 7.304], [3.172, 1.799, 5.984], [5.078, 5.465, 5.239], [3.427, 1.845, 7.595], [2.088, 2.967, 12.159], [9.727, 3.647, 9.999], [3.462, 0.288, 5.428], [4.916, 3.97, 7.551], [5.81, 0.348, 13.461], [8.27, 7.424, 13.257], [9.313, 2.744, 8.726], [0.986, 2.048, 12.976], [0.502, 9.185, 8.166], [5.862, 2.88, 16.235], [4.271, 4.298, 22.002], [1.794, 2.543, 23.76], [4.603, 6.048, 23.814], [9.853, 2.54, 23.814], [1.795, 6.045, 23.76], [3.193, 10.212, 13.751], [9.171, 4.367, 11.76], [3.16, 9.545, 22.287], [7.043, 9.546, 23.758], [5.748, 7.794, 23.388], [0.497, 4.29, 23.389], [4.271, 0.796, 22.003], [1.743, 7.795, 21.801], [0.496, 7.791, 23.388], [5.724, 9.608, 19.897], [8.054, 0.455, 18.205], [0.499, 0.791, 23.39], [8.411, 9.544, 22.286], [7.333, 4.138, 12.456], [5.447, 6.157, 19.877], [9.523, 0.792, 22.002], [4.567, 2.73, 17.744], [6.994, 7.791, 21.801], [8.284, 9.304, 20.142], [1.794, 9.543, 23.76], [0.385, 9.726, 19.667], [7.045, 6.046, 23.761], [5.675, 2.706, 19.58], [2.886, 9.561, 20.187], [6.787, 4.51, 19.624], [5.529, 4.676, 17.885], [7.857, 4.59, 15.169], [1.576, 7.95, 19.66], [1.667, 4.089, 19.738], [3.16, 6.047, 22.287], [5.746, 0.794, 23.389], [4.602, 9.544, 23.814], [7.041, 2.543, 23.759], [6.833, 7.813, 19.759], [9.441, 9.432, 18.302], [9.854, 6.042, 23.812], [1.743, 4.294, 21.804], [0.806, 2.364, 17.464], [8.41, 2.541, 22.288], [8.411, 6.042, 22.286], [4.6, 2.547, 23.815], [0.014, 7.514, 18.397], [3.144, 2.207, 16.374], [2.898, 7.813, 18.192], [9.521, 4.29, 22.003], [8.161, 2.683, 19.974], [3.161, 2.546, 22.286], [6.993, 0.793, 21.802], [2.924, 2.448, 20.12], [5.746, 4.295, 23.39], [9.46, 3.032, 18.363], [6.991, 4.296, 21.804], [8.034, 6.126, 20.194], [1.743, 0.796, 21.802], [9.522, 7.793, 22.0], [9.54, 6.037, 17.299], [10.425, 4.572, 16.249], [2.58, 6.043, 20.048], [6.717, 0.893, 19.635], [0.333, 2.425, 19.887], [4.272, 7.796, 22.0], [9.853, 9.542, 23.813], [1.621, 0.868, 19.725], [0.068, 4.797, 18.787], [4.042, 6.107, 18.323], [3.583, 7.109, 13.753], [0.099, 10.319, 16.865], [3.756, 5.815, 16.226], [6.38, 4.754, 15.97], [7.042, 1.033, 16.173], [5.256, 4.939, 14.285], [7.995, 7.852, 17.836], [8.101, 4.657, 17.982], [9.35, 3.168, 14.873], [0.901, 0.578, 12.39], [1.992, 4.001, 16.081], [8.747, 2.271, 16.664], [1.471, 1.048, 16.502], [5.493, 7.839, 17.932], [6.68, 9.411, 16.081], [4.194, 9.584, 18.408], [10.04, 2.848, 12.73], [10.022, 9.563, 11.938], [5.401, 0.844, 17.908], [2.492, 0.338, 17.959], [2.967, 4.28, 18.168], [2.427, 8.506, 12.765]]}, "structure_after_r2SCAN": {"cell_angstrom": [10.5, 10.5, 29.0], "elements": "Si Si O O O O Si Si O Si Si Si O O Si O O O O O Si Si Si O Si Si O O Si Si O Si O O O O O Si Si O O O O O O O O O O O Si O Si O O O Si O O O Si O O O O O O O O Si Si O O O O O O O O Hf Hf O Hf Hf O O Hf O O Hf Hf O O O Hf O O O O O O O Hf O O Hf Hf Hf Hf O O Hf Hf O O O Hf Hf O O O O O O Hf O O Hf Hf O O O O Hf O O Hf O O O Hf O Hf O O O Ti Yb O O O Yb O Yb O Ti O O Yb O Yb O O O Yb", "tags": "010100010111011111010101011000001110111100011011101101011010000110011010122222112222222112211212121211111112222112212221112122121212211111221111111111111111111111111", "positions_angstrom": [[0.085, 1.847, 6.257], [1.055, 8.118, 9.294], [5.733, 1.923, 8.919], [8.408, 10.402, 12.77], [9.48, 2.924, 5.625], [9.494, 8.159, 6.196], [8.336, 3.964, 6.252], [9.78, 7.032, 13.81], [6.788, 7.422, 5.967], [3.519, 3.008, 11.433], [6.864, 1.189, 9.801], [4.381, 0.282, 12.81], [6.843, 3.628, 5.678], [4.36, 9.626, 11.579], [5.513, 9.104, 10.522], [4.578, 4.16, 11.848], [8.277, 6.415, 10.802], [9.706, 7.062, 15.416], [8.656, 5.58, 6.148], [6.032, 6.328, 12.169], [0.212, 9.227, 6.548], [7.277, 0.987, 12.87], [4.4, 2.756, 8.524], [7.701, 1.987, 14.069], [8.275, 7.118, 6.628], [8.952, 7.424, 9.604], [1.383, 8.759, 10.737], [4.267, 8.167, 5.185], [3.259, 9.254, 5.935], [3.869, 7.798, 8.304], [1.657, 8.867, 5.824], [5.261, 3.991, 5.939], [4.11, 1.623, 11.972], [10.465, 6.876, 9.388], [1.003, 2.272, 14.548], [4.216, 2.88, 5.314], [6.291, 10.181, 9.63], [3.722, 5.851, 14.395], [7.336, 7.227, 11.971], [3.521, 3.136, 9.818], [1.594, 2.156, 5.707], [10.28, 0.24, 6.06], [2.362, 7.375, 8.732], [4.801, 7.99, 9.609], [0.379, 8.117, 13.256], [8.092, 7.309, 8.249], [8.361, 1.492, 9.248], [9.975, 5.563, 13.094], [6.902, 1.584, 11.383], [3.715, 9.208, 7.506], [5.84, 4.796, 12.586], [6.548, 6.743, 15.705], [5.203, 6.975, 5.864], [6.69, 8.563, 11.45], [8.313, 3.641, 7.833], [2.549, 4.825, 14.073], [6.697, 8.081, 16.522], [0.012, 2.103, 7.858], [9.032, 8.87, 10.217], [4.516, 6.73, 7.304], [3.172, 1.799, 5.984], [5.078, 5.465, 5.239], [3.427, 1.845, 7.595], [2.022, 3.082, 12.033], [9.745, 3.69, 9.956], [3.462, 0.288, 5.428], [4.916, 3.97, 7.551], [5.845, 0.402, 13.478], [8.328, 7.531, 13.188], [9.313, 2.744, 8.726], [0.954, 2.154, 12.859], [0.502, 9.185, 8.166], [5.894, 2.994, 16.049], [4.286, 4.419, 21.718], [1.809, 2.664, 23.476], [4.618, 6.169, 23.53], [9.868, 2.662, 23.53], [1.809, 6.166, 23.477], [3.238, 10.252, 13.782], [9.145, 4.453, 11.65], [3.175, 9.666, 22.003], [7.058, 9.668, 23.474], [5.763, 7.915, 23.104], [0.511, 4.411, 23.106], [4.286, 0.917, 21.719], [1.758, 7.917, 21.517], [0.511, 7.913, 23.104], [5.757, 9.716, 19.637], [8.056, 0.509, 17.969], [0.514, 0.912, 23.106], [8.426, 9.665, 22.003], [7.3, 4.157, 12.271], [5.473, 6.271, 19.644], [9.538, 0.914, 21.718], [4.583, 2.86, 17.534], [7.008, 7.912, 21.517], [8.317, 9.391, 19.883], [1.809, 9.664, 23.476], [0.411, 9.877, 19.375], [7.06, 6.168, 23.477], [5.707, 2.828, 19.338], [2.906, 9.704, 19.916], [6.796, 4.623, 19.378], [5.531, 4.803, 17.665], [7.882, 4.728, 14.942], [1.61, 8.101, 19.403], [1.686, 4.203, 19.489], [3.174, 6.168, 22.003], [5.761, 0.915, 23.105], [4.617, 9.665, 23.53], [7.056, 2.664, 23.475], [6.846, 7.919, 19.502], [9.453, 9.519, 18.063], [9.869, 6.163, 23.528], [1.758, 4.416, 21.52], [0.88, 2.411, 17.38], [8.425, 2.662, 22.004], [8.425, 6.163, 22.003], [4.615, 2.669, 23.531], [0.035, 7.641, 18.198], [3.174, 2.331, 16.183], [2.926, 7.93, 17.955], [9.536, 4.411, 21.719], [8.179, 2.781, 19.724], [3.175, 2.668, 22.003], [7.008, 0.915, 21.519], [2.953, 2.555, 19.834], [5.76, 4.417, 23.106], [9.507, 3.159, 18.153], [7.005, 4.417, 21.52], [8.063, 6.245, 19.92], [1.758, 0.918, 21.518], [9.536, 7.914, 21.716], [9.552, 6.134, 17.181], [10.404, 4.597, 16.176], [2.61, 6.167, 19.795], [6.738, 1.002, 19.38], [0.347, 2.572, 19.715], [4.287, 7.917, 21.716], [9.868, 9.663, 23.53], [1.628, 1.016, 19.431], [0.075, 4.943, 18.635], [4.049, 6.224, 18.098], [3.632, 7.196, 13.566], [0.103, 10.418, 16.616], [3.726, 5.939, 16.034], [6.403, 4.856, 15.778], [7.052, 1.134, 15.988], [5.233, 4.975, 14.141], [8.018, 7.913, 17.59], [8.101, 4.748, 17.756], [9.348, 3.284, 14.73], [0.927, 0.644, 12.368], [1.984, 4.094, 15.903], [8.772, 2.361, 16.506], [1.491, 1.121, 16.278], [5.518, 7.924, 17.703], [6.705, 9.518, 15.898], [4.238, 9.691, 18.136], [9.995, 2.912, 12.609], [10.038, 9.636, 11.874], [5.417, 0.974, 17.686], [2.514, 0.387, 17.687], [2.988, 4.397, 17.938], [2.454, 8.617, 12.676]]}, "run_times": ["melt and quench of 2 cells with the learned potential PET-MAD, 64 runs (165 atoms): 2,220 to 6,643 s each on 4 vCPUs (AMD EPYC, Intel Xeon).", "r²SCAN relaxation in VASP, 127 runs (165 atoms): 1,233 to 15,288 s each on 16 vCPUs (AMD EPYC, Intel Xeon).", "HSE06 single point in VASP, 4 runs (165 atoms): 1,239 to 1,842 s each on 16 vCPUs (AMD EPYC, Intel Xeon)."]}